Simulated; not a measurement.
{"formula": "Cu2Se3S", "space_group": "Pm", "property": "plasma frequency and Fermi velocity", "method": {"name": "r²SCAN", "program": "The DFT code and BoltzTraP2 26.3.1", "known_error": "In our tests on 28 metals, its plasma frequencies missed the measured ones by 13% in the median and were mostly too high, most of all in the magnets Fe and FeSn, at 1.7 and 2.6 times the measured."}, "notes": ["BoltzTraP2 interpolated the bands from 497 irreducible k-points. The sums over the Fermi surface are at 300 K, without spin–orbit coupling. The plasma frequency is Drude's, unscreened. All electrons are taken to have one mean free path λ, which isn't calculated. Correlations that make electrons heavier are left out."], "values": {"plasma_frequency_eV": 4.62, "rms_fermi_velocity_1e5_m_per_s": 5.81, "resistivity_times_mean_free_path_1e-16_ohm_m2": 13.8, "lowest_plasma_frequency_eV": 4.01, "highest_plasma_frequency_eV": 5.12, "resistivity_times_mean_free_path_along_best_axis_1e-16_ohm_m2": 11.5, "resistivity_times_mean_free_path_along_worst_axis_1e-16_ohm_m2": 17.0}, "structure": {"cell": {"a": 4.94, "b": 3.724, "c": 6.126, "beta": 89.94}, "sites": [["Cu", "1a", 0, 0, 0], ["Cu", "1b", 0.4728, 0.5, 0.4776], ["Se", "1a", 0.1667, 0, 0.6044], ["Se", "1a", 0.7932, 0, 0.3736], ["Se", "1b", 0.6597, 0.5, 0.8827], ["S", "1b", 0.3018, 0.5, 0.097]], "relaxed_in": "r²SCAN", "starting_structure": "a calculated one from the Open Quantum Materials Database"}, "ground_state": {"method": "r²SCAN", "program": "dft", "energy_above_hull_meV_per_atom": 34, "magnetic_order": "none"}, "notes_on_the_results": {"notes": ["The plasma frequency is 5.12 eV along a, 4.66 along b and 4.01 along c, with a root mean square of 4.62. On their own k-mesh, these sums have 0.46 states per eV and atom at the Fermi level.", "The resistivity times λ is 11.5 × 10⁻¹⁶ Ω m² at 2° from the normal to the bc plane, 14.0 along b and 17.0 at 2° from c, with a harmonic mean of 13.8."]}, "run_times": {"this_property": ["r²SCAN single point with band energies (6 atoms, 400 k-points, bands at 180 k-points): 25 s on 4 vCPUs (AMD EPYC).", "r²SCAN single point with band energies, 2 runs (6 atoms, 400 k-points): 15 s (bands at 497 k-points) and 15 s (bands at 320 k-points) on 16 vCPUs (AMD EPYC).", "BoltzTraP2, band interpolation and Boltzmann transport, 2 runs (6 atoms): 5 s (3 bands, 180 irreducible k-points) and 6 s (4 bands, 497 irreducible k-points) on 4 vCPUs (AMD EPYC).", "Together these used 10 vCPU-minutes."]}}